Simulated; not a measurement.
{"formula": "RbCa2Nb3O10", "space_group": "P4/mmm", "property": "lattice thermal conductivity", "of": {"temperature_K": 300}, "method": {"name": "harmonic phonons by finite displacements in r²SCAN", "program": "Our DFT code for the forces and phonopy 4.13 for the interpolation, with our own scripts for the force constants and sums", "known_error": "In our tests of r²SCAN, 11 of 136 crystals with a measured structure had an imaginary mode, and in 7 crystals whose lowest mode was at 20i to 73i cm⁻¹, VASP's lay within 9 cm⁻¹ of it."}, "notes": ["The remaining notes are on the crystal's structure and ground state.", "A real form can lie above another if it is made at high pressure or temperature. DFT can also misrank two forms, as r²SCAN puts rutile above anatase, and hcp Co above bcc.", "The gap in r²SCAN is typically 20 to 30% too narrow, by our tests."], "caution": "Some of these results are doubtful; see the notes after them.", "structure": {"cell": {"a": 3.907, "c": 15.058}, "sites": [["Rb", "1a", 0, 0, 0], ["Ca", "2g", 0, 0, 0.3506], ["Nb", "1d", 0.5, 0.5, 0.5], ["Nb", "2h", 0.5, 0.5, 0.2179], ["O", "2e", 0, 0.5, 0.5], ["O", "2h", 0.5, 0.5, 0.1005], ["O", "2h", 0.5, 0.5, 0.3708], ["O", "4i", 0, 0.5, 0.2464]], "relaxed_in": "r²SCAN", "starting_structure": "a calculated one from the Materials Project"}, "values": {"conductivity_W_per_m_K": null}, "ground_state": {"method": "r²SCAN", "program": "our DFT code", "energy_above_hull_meV_per_atom": 46, "magnetic_order": "none"}, "notes_on_the_results": {"notes": ["No conductivity was calculated, since the Boltzmann equation needs every phonon to be real.", "There are imaginary modes at 8 of the 8 wavevectors that were calculated. The lowest calculated mode is 227i cm⁻¹ at A. It has 100% of its kinetic energy on O, and moves the atoms mostly perpendicular to c. O moves furthest. So the crystal would distort at 0 K, unless zero-point motion prevents it. Heat can make such a structure stable, which harmonic phonons can't show.", "The remaining notes are on the crystal's structure and ground state.", "The crystal lies 46 meV per atom above another structure of this formula, one from OQMD in space group Pc."]}, "run_times": {"this_property": ["Our DFT code, r²SCAN single point (16 atoms, 128 k-points): 21 s on 4 vCPUs (AMD EPYC).", "Our DFT code, r²SCAN single point, 66 runs: from 8 s (16 atoms, 128 k-points) to 55 s (64 atoms, 32 k-points) on 16 vCPUs, summing to 27 min.", "Our DFT code, r²SCAN DFPT permittivity and Born charges with their ground state (16 atoms, 64 k-points, further k-points of its own for the field's response): 13 s on 16 vCPUs (AMD EPYC).", "phonopy, phonon spectrum and thermal properties from given force constants (16 atoms): 4 s on 4 vCPUs (Intel Xeon).", "phonopy, phonon density of states from given force constants (16 atoms): 2 s on 4 vCPUs (Intel Xeon).", "Together these used 7.3 vCPU-hours."]}}